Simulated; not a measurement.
{"formula": "CaPdAs2", "space_group": "Cmcm", "property": "relaxed structure and formation energy", "method": {"name": "r²SCAN", "program": "dft", "known_error": "On compounds other than oxides and halides in our tests, it missed measured formation enthalpies by 0.06 eV per atom and volumes by 1.6% on average. Its competing phases and elements may have used any of our builds. Put on one zero, their energies agreed within 0.13 meV per atom in nine of ten, but about one magnetic run in fifty ended in another state."}, "notes": ["A learned potential took the relaxation's first steps, and DFT finished it. No distortion of lower symmetry was looked for, except any that an order of spins or orbitals brings, so the crystal may be unstable against one.", "The hull is built from a list of measured and predicted phases of these elements, in the same method. Most of those were relaxed by a learned potential and then loosely by DFT, which in a few left the potential's cell as it was.", "In our tests the cohesive energies of 22 transition metals missed by 0.4 eV per atom on average, and a compound carries its elements' errors in proportion.", "The states at the Fermi level are averaged over about 0.1 eV.", "A label such as As1 counts that element's sites, in the structure's order.", "The formation energy is relative to fcc Ca, fcc Pd (ferromagnetic in r²SCAN, unlike the real metal; the moments lower that metal by about 10 meV per Pd atom) and black As (not its usual form).", "Our list of phases has no other structure of this formula, so none was compared."], "structure": {"cell": {"a": 4.282, "b": 16.763, "c": 4.647}, "sites": [["Ca", "4c", 0, 0.1053, 0.25], ["Pd", "4c", 0, 0.3214, 0.25], ["As", "4c", 0, 0.4681, 0.25], ["As", "4c", 0, 0.7429, 0.25]], "relaxed_in": "r²SCAN", "before_relaxation": {"source": "a guess, made by putting other elements into another crystal's structure, and relaxing or resizing it with learned potentials", "space_group": "Cmcm", "cell": {"a": 4.335, "b": 16.668, "c": 4.616}, "sites": [["Ca", "4c", 0, 0.105, 0.25], ["Pd", "4c", 0, 0.3206, 0.25], ["As", "4c", 0, 0.4674, 0.25], ["As", "4c", 0, 0.7433, 0.25]]}}, "values": {"formation_energy_eV_per_atom": -0.787, "energy_above_hull_meV_per_atom": 70, "cohesive_energy_eV_per_atom": 3.77, "band_gap_eV": 0.0, "states_at_fermi_level_per_eV_per_atom": 0.33, "unenhanced_sommerfeld_coefficient_mJ_per_K2_per_mol_of_atoms": 0.78, "density_g_per_cm3": 5.9, "volume_Å3_per_atom": 20.85, "magnetic_order": "none", "dimensions_of_bonding": 3, "is_polar": false, "nearest_neighbours_Å": {"Pd–As": 2.46, "Ca–As": 3.14}, "neighbours": {"Ca": "10 As at 3.14 to 3.45 Å and 4 Pd at 3.39 Å", "Pd": "5 As (1 at 2.46, 2 at 2.51 and 2 at 2.56 Å) [distorted PdAs₅ square pyramid]", "As1": "1 Pd at 2.46 Å, 2 As at 2.56 Å and 6 Ca (2 at 3.14 and 4 at 3.39 Å)", "As2": "4 Pd (2 at 2.51 and 2 at 2.56 Å) and 4 Ca (2 at 3.15 and 2 at 3.45 Å)"}, "shortest_distances_of_other_pairs_Å": {"Pd–Pd": 3.96}, "lowest_mixture_of_other_formulas": [{"formula": "Ca3Pd4As4", "space_group": "Pmmm", "share_of_atoms": 0.393, "formation_energy_eV_per_atom": -0.964, "structure_is_by_analogy": true}, {"formula": "PdAs2", "space_group": "Pa-3", "share_of_atoms": 0.321, "formation_energy_eV_per_atom": -0.345, "structure_is_from": "the Materials Project"}, {"formula": "CaAs", "space_group": "P-62m", "share_of_atoms": 0.286, "formation_energy_eV_per_atom": -1.288, "structure_is_from": "the Materials Project"}], "energy_above_that_mixture_meV_per_atom": 70}, "notes_on_the_results": {"notes": ["Through its 10 As, Ca shares faces with 6 Ca and 5 Pd, edges with 8 Ca, and corners with 4 Ca and 6 Pd. Through its 5 As, Pd shares faces with 5 Ca, edges with 4 Pd, and corners with 6 Ca and 4 Pd (Pd–As–Pd 117 to 130°).", "The relaxed crystal is itself among the listed phases, one built by analogy with a form of BaPdAs₂.", "No moments survive from a start with parallel spins."]}, "run_times": {"relaxation_and_ground_state": ["The learned potential PET-MAD, first guess at the structure, which DFT may not use (8 atoms): 16 s on 4 vCPUs (AMD EPYC).", "r²SCAN single point, 4 runs (8 atoms): from 8 s (216 k-points, light settings) to 23 s (540 k-points) on 4 vCPUs (AMD EPYC), summing to 55 s.", "r²SCAN relaxation, 2 runs (8 atoms): 11 s (216 k-points, 7 steps) and 21 s (540 k-points, 6 steps) on 16 vCPUs (AMD EPYC).", "r²SCAN single point with band energies (8 atoms, 280 k-points, bands at 238 k-points): 10 s on 16 vCPUs (AMD EPYC).", "Together these used 16 vCPU-minutes."]}}